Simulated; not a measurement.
{"material": "amorphous SiO₂/largely crystalline HfO₂ with an oxide layer of 50% Ba and 50% La", "family": "dipole layers between amorphous silica and largely crystalline hafnia", "design": {"dopant": "Ba", "codopant": "La", "share": 50}, "added_cations_1e14_per_cm2": {"Ba": 3.63, "La": 3.63}, "method": "Learned potentials made this structure. NEP89 quenched the two films, and PET-MAD relaxed them, and then, with every mass set to 25 u, melted the middle of the stack at 5000 K, held it at 3200 K for 4.5 ps, cooled it to 1400 K in 9 ps and then to 100 K, and relaxed it. r²SCAN at 500 eV (PAW, Γ point, dipole correction) then relaxed it for up to 12 steps, towards 0.12 eV/Å. Atoms tagged 0 stayed where the potentials put them, and those tagged 2 moved as one body. The undoped stacks' and crystalline oxides' values were calculated beforehand in the DFT code, with the same PAW files. A threshold shift is the vacuum step of a blank, which is the same stack with a layer of HfO₂, less this stack's.", "check_against_measurements": "This method missed its check: for six elements, differences between mean shifts were 0.32 V off, where 0.25 was allowed and predicting no change gives 0.44. That supports a large change's direction, and not its size. The other quantities are unchecked. No measured shift was compared for Ba.", "limits": "There is no silicon channel, gate metal or fixed charge, and the layer was put at the interface by hand. The potentials have no explicit long-range electrostatics. PET-MAD's energies favour large dipoles more than r²SCAN's do, so it probably exaggerates differences between layers. The slab's free faces can set its gap. The melt's height is fixed by an assumed volume for each oxide, which the added thickness mostly repeats.", "note": "This is one small glass. Its step scatters from glass to glass by 0.6 to 1.2 V, depending on the layer, so only the mean of many is a prediction. A state's shares are as the DFT code divides it among the atoms, and another division would give other shares.", "zero_of_the_shifts": "The blank only adds HfO₂ to HfO₂, which should shift nothing, yet its vacuum step lies 0.26 ± 0.05 V from that of the stack with no layer, for an unknown cause. So the zero of these shifts is unsure by about that much, and those from the blank were mostly more negative than the measured ones.", "threshold_shift_of_all_cells_V": {"mean": -1.017, "standard_error": 0.071, "cells": 128, "mean_from_the_stack_with_no_layer": -0.752}, "r2SCAN": {"vacuum_step_hafnia_less_silica_eV": -1.217, "slab_gap_eV": 3.958, "highest_filled_state_shares": {"O": 0.94, "Si": 0.05, "Hf": 0.0, "La": 0.0, "Ba": 0.01}, "lowest_empty_state_shares": {"O": 0.4, "Si": 0.0, "Hf": 0.6, "La": 0.0, "Ba": 0.0}, "threshold_shift_V": 0.248, "largest_force_left_eV_per_angstrom": 0.765, "dopants": {"Ba": {"effective_coordination_number": 5.19, "oxygen_bond_angstrom": 2.684, "share_of_its_oxygens_on_Si": 0.67, "share_of_its_oxygens_on_Hf": 0.39}, "La": {"effective_coordination_number": 5.27, "oxygen_bond_angstrom": 2.455, "share_of_its_oxygens_on_Si": 0.53, "share_of_its_oxygens_on_Hf": 0.53}}, "Si_O_Si_bridges": 41, "oxygens_on_one_Si": 14, "O_O_bonds": 0}, "structure_from_the_learned_potentials": {"cell_angstrom": [10.5, 10.5, 30.0], "elements": "O O O Si O O Si O O Si Si Si O O Si Si O Si O Si O Si Si Si O O Si O Si O O O Si Si O O Si O O Si O O Si O O O O O O O O O O Si O Si Si O O Si O O O O O O O O Si O O O O Hf Hf O O O O O O O O Hf Hf O O Hf O O O Hf O O O O Hf Hf O O O O Hf O Hf O O O Hf O Hf Hf O O O O O Hf Hf Hf O O O Hf Hf O O Hf O Hf O O O Hf O Hf O O O O Hf O Hf O La O Ba O La O O O O O La Ba Ba Ba La O O O", "tags": "011011110011110001000010000011011101011110111101000011001110011110001010212112212221211212111111112222111222212212111221122122111222221121122211111111111111111111", "positions_angstrom": [[9.99, 1.163, 5.59], [7.54, 1.39, 10.971], [10.229, 2.987, 14.855], [6.334, 0.602, 7.38], [10.266, 8.201, 9.555], [0.386, 5.681, 9.912], [10.363, 7.045, 10.695], [7.889, 9.156, 10.685], [8.33, 4.993, 8.082], [7.31, 4.896, 9.346], [0.081, 1.624, 9.469], [4.76, 8.66, 10.273], [5.876, 7.831, 11.27], [8.781, 3.025, 12.715], [10.016, 8.405, 7.97], [2.273, 7.023, 7.2], [2.165, 5.665, 6.302], [7.451, 7.595, 10.798], [5.89, 4.426, 8.666], [10.462, 2.546, 6.379], [2.137, 4.033, 8.371], [7.879, 7.685, 6.156], [4.358, 2.924, 14.456], [8.198, 4.75, 6.465], [9.816, 9.944, 7.469], [5.176, 10.099, 6.828], [4.969, 8.501, 7.05], [7.59, 0.715, 6.361], [8.427, 2.755, 11.152], [7.154, 6.453, 9.703], [8.616, 7.689, 7.594], [4.53, 4.403, 15.138], [2.252, 4.201, 12.597], [6.84, 7.374, 16.227], [2.608, 6.528, 8.725], [9.801, 2.792, 10.341], [9.007, 10.452, 6.144], [3.491, 3.157, 12.993], [2.547, 4.689, 10.987], [7.977, 0.115, 10.024], [0.955, 3.212, 12.508], [3.49, 7.952, 6.605], [2.324, 8.234, 12.144], [5.982, 6.376, 17.24], [9.518, 0.397, 9.705], [10.197, 0.897, 13.098], [8.546, 9.016, 5.393], [7.532, 4.009, 10.654], [6.987, 0.029, 8.744], [0.841, 7.789, 7.249], [8.214, 6.169, 5.622], [1.482, 3.083, 6.018], [3.258, 8.233, 10.802], [0.635, 10.191, 13.741], [6.249, 7.796, 6.312], [5.566, 3.624, 7.267], [1.922, 5.238, 9.534], [8.875, 6.959, 11.42], [1.55, 1.306, 9.898], [2.477, 4.132, 6.786], [10.492, 2.224, 7.962], [5.679, 2.122, 14.083], [3.249, 7.785, 13.38], [4.922, 10.2, 10.65], [1.676, 9.687, 12.581], [5.664, 2.043, 7.58], [4.088, 3.887, 6.639], [4.992, 8.235, 8.638], [10.244, 2.512, 13.324], [6.736, 4.058, 6.218], [2.083, 5.193, 13.842], [9.41, 3.754, 6.035], [3.625, 0.444, 22.594], [9.092, 0.531, 20.495], [2.212, 5.701, 23.078], [0.082, 7.494, 18.799], [4.866, 2.35, 20.305], [8.833, 2.203, 24.558], [8.835, 9.198, 24.559], [2.424, 5.675, 20.918], [1.097, 0.452, 22.793], [6.348, 3.953, 22.794], [0.775, 9.202, 24.605], [6.85, 9.191, 18.962], [10.129, 0.451, 24.185], [2.589, 7.402, 18.926], [2.772, 9.204, 20.829], [2.213, 9.201, 23.079], [3.772, 9.402, 15.848], [8.834, 5.703, 24.56], [1.143, 9.4, 17.16], [8.957, 3.939, 20.402], [10.462, 3.958, 18.798], [10.221, 2.294, 20.679], [7.697, 5.765, 20.987], [2.526, 3.926, 18.847], [3.786, 7.286, 20.466], [6.608, 5.944, 19.174], [8.876, 7.446, 22.601], [3.583, 9.199, 24.552], [8.877, 0.447, 22.602], [0.774, 2.202, 24.606], [1.277, 9.192, 19.211], [8.075, 0.301, 18.723], [1.174, 5.679, 19.072], [6.349, 0.454, 22.793], [3.623, 3.948, 22.595], [1.095, 3.951, 22.79], [4.876, 7.451, 24.18], [10.237, 5.688, 20.589], [7.465, 9.202, 23.086], [2.211, 2.202, 23.078], [7.769, 9.244, 20.892], [6.022, 2.202, 24.607], [5.305, 10.404, 19.274], [7.595, 4.23, 18.894], [0.1, 0.457, 19.041], [4.876, 0.45, 24.179], [10.129, 3.951, 24.184], [1.119, 2.26, 19.201], [2.387, 2.15, 20.915], [1.098, 7.451, 22.792], [6.35, 7.453, 22.795], [3.668, 3.878, 20.514], [4.876, 3.951, 24.179], [6.023, 5.701, 24.607], [8.009, 7.412, 18.937], [2.585, 0.27, 16.498], [3.483, 2.069, 15.601], [7.463, 2.202, 23.085], [3.581, 2.2, 24.549], [3.583, 5.703, 24.55], [0.776, 5.7, 24.605], [10.128, 7.45, 24.184], [1.313, 5.853, 16.931], [9.242, 7.463, 20.525], [3.625, 7.447, 22.594], [7.778, 2.181, 20.933], [10.374, 9.166, 20.734], [8.874, 3.95, 22.602], [7.464, 5.702, 23.087], [6.023, 9.204, 24.606], [3.87, 0.585, 20.418], [2.685, 0.509, 18.758], [3.784, 6.774, 15.307], [4.864, 5.401, 20.059], [3.797, 1.902, 10.352], [10.229, 9.099, 14.511], [1.66, 3.788, 15.946], [7.967, 2.08, 16.343], [1.415, 0.497, 14.904], [8.251, 6.63, 15.888], [1.105, 1.942, 17.164], [7.062, 8.856, 16.916], [9.578, 0.794, 16.583], [5.269, 9.885, 13.767], [7.478, 4.032, 14.933], [6.269, 2.145, 18.138], [10.304, 7.556, 16.299], [5.548, 7.789, 19.776], [0.996, 7.331, 11.81], [5.917, 7.521, 14.89]]}, "structure_after_r2SCAN": {"cell_angstrom": [10.5, 10.5, 30.0], "elements": "O O O Si O O Si O O Si Si Si O O Si Si O Si O Si O Si Si Si O O Si O Si O O O Si Si O O Si O O Si O O Si O O O O O O O O O O Si O Si Si O O Si O O O O O O O O Si O O O O Hf Hf O O O O O O O O Hf Hf O O Hf O O O Hf O O O O Hf Hf O O O O Hf O Hf O O O Hf O Hf Hf O O O O O Hf Hf Hf O O O Hf Hf O O Hf O Hf O O O Hf O Hf O O O O Hf O Hf O La O Ba O La O O O O O La Ba Ba Ba La O O O", "tags": "011011110011110001000010000011011101011110111101000011001110011110001010212112212221211212111111112222111222212212111221122122111222221121122211111111111111111111", "positions_angstrom": [[9.99, 1.163, 5.59], [7.612, 1.331, 11.038], [10.547, 3.181, 14.626], [6.334, 0.602, 7.38], [10.26, 8.17, 9.549], [0.42, 5.646, 9.916], [10.369, 7.005, 10.675], [7.921, 9.149, 10.69], [8.33, 4.993, 8.082], [7.31, 4.896, 9.346], [0.093, 1.66, 9.471], [4.818, 8.584, 10.294], [5.932, 7.775, 11.265], [8.937, 3.198, 12.613], [10.016, 8.405, 7.97], [2.273, 7.023, 7.2], [2.165, 5.665, 6.302], [7.491, 7.575, 10.814], [5.89, 4.426, 8.666], [10.462, 2.546, 6.379], [2.137, 4.033, 8.371], [7.879, 7.685, 6.156], [4.825, 3.129, 13.941], [8.198, 4.75, 6.465], [9.816, 9.944, 7.469], [5.176, 10.099, 6.828], [4.969, 8.501, 7.05], [7.59, 0.715, 6.361], [8.407, 2.771, 11.138], [7.211, 6.455, 9.692], [8.616, 7.689, 7.594], [4.974, 4.545, 14.742], [2.442, 4.461, 12.377], [7.615, 7.511, 15.41], [2.608, 6.528, 8.725], [9.732, 2.819, 10.257], [9.007, 10.452, 6.144], [3.564, 3.344, 12.849], [2.802, 4.845, 10.817], [8.023, 0.101, 10.001], [1.064, 3.638, 12.237], [3.49, 7.952, 6.605], [2.292, 8.292, 12.016], [6.754, 6.459, 16.393], [9.567, 0.389, 9.702], [10.567, 1.245, 12.726], [8.546, 9.016, 5.393], [7.465, 3.975, 10.634], [6.987, 0.029, 8.744], [0.841, 7.789, 7.249], [8.214, 6.169, 5.622], [1.482, 3.083, 6.018], [3.402, 7.981, 10.878], [1.029, 10.484, 13.134], [6.249, 7.796, 6.312], [5.566, 3.624, 7.267], [1.954, 5.247, 9.481], [8.902, 6.927, 11.434], [1.578, 1.471, 9.913], [2.477, 4.132, 6.786], [10.492, 2.224, 7.962], [6.059, 2.563, 13.16], [2.755, 8.122, 13.554], [4.934, 10.128, 10.625], [1.652, 9.792, 11.829], [5.664, 2.043, 7.58], [4.088, 3.887, 6.639], [4.992, 8.235, 8.638], [10.47, 2.818, 13.074], [6.736, 4.058, 6.218], [2.367, 5.495, 13.571], [9.41, 3.754, 6.035], [4.235, 0.444, 21.77], [9.698, 0.53, 19.696], [2.823, 5.7, 22.255], [0.715, 7.486, 18.047], [5.452, 2.337, 19.54], [9.444, 2.202, 23.734], [9.445, 9.198, 23.735], [3.04, 5.682, 20.092], [1.708, 0.451, 21.969], [6.959, 3.952, 21.97], [1.386, 9.202, 23.781], [7.461, 9.205, 18.182], [10.739, 0.45, 23.362], [3.257, 7.438, 18.095], [3.368, 9.192, 20.026], [2.824, 9.2, 22.255], [4.66, 9.558, 15.327], [9.444, 5.702, 23.737], [1.836, 9.333, 16.329], [9.55, 3.927, 19.551], [11.096, 3.951, 17.958], [10.813, 2.293, 19.85], [8.275, 5.717, 20.143], [3.137, 3.869, 18.02], [4.409, 7.286, 19.639], [7.24, 5.95, 18.361], [9.487, 7.445, 21.777], [4.194, 9.198, 23.728], [9.487, 0.446, 21.778], [1.385, 2.201, 23.782], [1.879, 9.159, 18.388], [8.626, 0.372, 17.96], [1.769, 5.704, 18.312], [6.96, 0.453, 21.969], [4.234, 3.948, 21.771], [1.706, 3.95, 21.967], [5.487, 7.45, 23.356], [10.808, 5.662, 19.8], [8.075, 9.202, 22.262], [2.822, 2.202, 22.254], [8.372, 9.255, 20.079], [6.633, 2.201, 23.783], [5.897, 10.382, 18.528], [8.216, 4.228, 17.952], [0.683, 0.412, 18.244], [5.486, 0.45, 23.355], [10.739, 3.95, 23.361], [1.724, 2.213, 18.4], [2.979, 2.151, 20.11], [1.709, 7.45, 21.968], [6.96, 7.452, 21.971], [4.27, 3.873, 19.688], [5.487, 3.95, 23.356], [6.634, 5.7, 23.784], [8.616, 7.439, 18.146], [3.193, 0.301, 15.736], [4.273, 2.062, 15.089], [8.074, 2.202, 22.261], [4.192, 2.199, 23.725], [4.194, 5.702, 23.726], [1.387, 5.699, 23.781], [10.739, 7.45, 23.36], [2.039, 5.91, 16.287], [9.866, 7.471, 19.704], [4.236, 7.446, 21.77], [8.376, 2.206, 20.119], [10.983, 9.166, 19.951], [9.484, 3.949, 21.778], [8.074, 5.701, 22.263], [6.634, 9.203, 23.782], [4.45, 0.575, 19.636], [3.287, 0.512, 17.979], [4.476, 7.121, 14.884], [5.445, 5.383, 19.133], [3.873, 1.835, 10.512], [10.556, 9.547, 14.034], [2.28, 3.836, 15.452], [8.078, 1.563, 15.273], [2.214, 0.552, 14.022], [9.031, 6.805, 15.061], [1.709, 1.837, 16.391], [7.76, 8.986, 16.118], [9.99, 0.743, 15.888], [6.587, 10.5, 13.694], [7.896, 4.235, 14.768], [6.703, 2.1, 17.352], [11.272, 7.502, 15.054], [6.17, 7.772, 18.95], [0.976, 7.314, 11.809], [6.618, 7.654, 14.131]]}, "run_times": ["melt and quench of 2 cells with the learned potential PET-MAD, 64 runs (162 atoms): 1,986 to 5,332 s each on 4 vCPUs (AMD EPYC, Intel Xeon).", "r²SCAN relaxation, 128 runs (162 atoms): 138 to 1,000 s each on 16 vCPUs (AMD EPYC, Intel Xeon).", "HSE06 single point, 4 runs (162 atoms): 457 to 751 s each on 16 vCPUs (AMD EPYC)."]}